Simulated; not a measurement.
{"material": "amorphous SiO₂/largely crystalline HfO₂ with an oxide layer of W, at 10.9×10¹⁴ cations/cm²", "family": "thinner and thicker dipole layers between amorphous silica and largely crystalline hafnia", "design": {"dopant": "W", "codopant": null, "share": 50, "cations": 12}, "added_cations_1e14_per_cm2": {"W": 10.88}, "method": "Learned potentials made this structure. NEP89 quenched the two films, and PET-MAD relaxed them, and then, with every mass set to 25 u, melted the middle of the stack at 5000 K, held it at 3200 K for 4.5 ps, cooled it to 1400 K in 9 ps and then to 100 K, and relaxed it. r²SCAN at 500 eV (PAW, Γ point, dipole correction) then relaxed it for up to 12 steps, towards 0.12 eV/Å. Atoms tagged 0 stayed where the potentials put them, and those tagged 2 moved as one body. The undoped stacks' and crystalline oxides' values were calculated beforehand in the DFT code, with the same PAW files. A threshold shift is the vacuum step of a blank, which is the same stack with a layer of HfO₂, less this stack's. Each film's order is measured by the strongest Bragg peak of its outermost 12 cations, which is 1 in a perfect crystal. With only that many atoms, even a glass has a sizeable peak by chance. They are mostly atoms that are held during the melt, so either film can be less ordered nearer the layer. A cell counts only if a chain of bonds to oxygen joins the silica to the hafnia. By our own rule, a bond is within 1.25 times the sum of two covalent radii, or 3.1 Å for Ag, Cd, Hg, Tl, Pb, Bi and Po. This test wasn't applied to the blank's cells, or to those of the check against measurements. The blank's layer has as many cations as this one. What HSE06 adds to the blank is taken from a blank with eight.", "check_against_measurements": "At this dose the method failed its check. With La, Al and Y, mean shifts from the blank were 0.37 V off, where predicting no shift gives 0.29, though the three came out in the measured order. From the stack with no layer, which wasn't the check's zero, they were 0.20 V off. The measured values were interpolated or scaled from other doses, and the other elements and quantities are unchecked at this one. No measured shift was compared for W.", "limits": "There is no silicon channel, gate metal or fixed charge, and the layer was put at the interface by hand. The potentials have no explicit long-range electrostatics. PET-MAD's energies favour large dipoles more than r²SCAN's do, so it probably exaggerates differences between layers. The slab's free faces can set its gap. The melt's height is fixed by an assumed volume for each oxide, which the added thickness mostly repeats.", "zero_of_the_shifts": "The blank only adds HfO₂ to HfO₂, which should shift nothing, yet its vacuum step lies 0.41 ± 0.05 V from that of the stack with no layer, for an unknown cause. So the zero of these shifts is unsure by about that much, and those from the blank were mostly more negative than the measured ones. This layer's mean shift is negative from the blank and positive from the stack with no layer, so the calculation doesn't show which way it moves a threshold.", "threshold_shift_of_all_cells_V": {"mean": -0.392, "standard_error": 0.086, "cells": 108, "mean_from_the_stack_with_no_layer": 0.01}, "r2SCAN": {"vacuum_step_hafnia_less_silica_eV": -0.811, "slab_gap_eV": 0.238, "highest_filled_state_shares": {"O": 0.37, "Si": 0.01, "Hf": 0.01, "W": 0.61}, "lowest_empty_state_shares": {"O": 0.39, "Si": 0.0, "Hf": 0.07, "W": 0.54}, "threshold_shift_V": -0.2, "largest_force_left_eV_per_angstrom": 0.105, "dopants": {"W": {"effective_coordination_number": 4.46, "oxygen_bond_angstrom": 1.828, "share_of_its_oxygens_on_Si": 0.2, "share_of_its_oxygens_on_Hf": 0.61}}, "strongest_Bragg_peak_of_the_outermost": {"Hf": 1.0, "Si": 0.53}, "fewest_bonds_to_cut_to_part_the_films": 6, "Si_O_Si_bridges": 41, "oxygens_on_one_Si": 14, "O_O_bonds": 1}, "structure_from_the_learned_potentials": {"cell_angstrom": [10.5, 10.5, 33.0], "elements": "O O Si O O O O O O Si Si O Si Si Si O O O Si O O O Si O O O Si Si O O Si O O O Si O Si O O Si O O O O O Si O Si O Si Si O O Si Si Si O O O O O Si O O O O Si Si O O O O Hf O O Hf Hf O O Hf O O O Hf O O O O O O O O O Hf O O O Hf Hf O O Hf O Hf O O Hf O Hf O Hf O O O Hf O Hf Hf O O O O O Hf Hf O Hf Hf Hf Hf O O O O O O Hf O O O O Hf O O O O O O O O O O O O O O O O O O O O O O W O W O O W O W W O W O O W O O O W O W W O O W W O O O", "tags": "011110111000001011111011111000010110111000100010011000110110111011010101211221211111222112112222112221111222212121111222221121121111112211222222111111111111111111111111111111111111111111111111", "positions_angstrom": [[4.499, 5.243, 8.15], [1.841, 2.761, 9.999], [1.197, 5.737, 16.33], [3.242, 8.331, 10.389], [10.255, 8.348, 10.968], [5.368, 9.921, 7.98], [4.569, 8.362, 15.491], [9.131, 0.291, 10.511], [8.688, 6.228, 11.108], [0.792, 3.009, 8.801], [7.914, 2.068, 6.526], [8.447, 5.785, 8.659], [2.76, 0.124, 5.786], [0.438, 2.083, 6.016], [7.748, 6.671, 9.845], [2.792, 8.955, 5.372], [0.876, 5.963, 10.604], [7.921, 8.333, 9.832], [9.544, 6.393, 14.304], [2.516, 6.859, 12.347], [8.256, 9.128, 12.38], [0.823, 3.657, 5.631], [2.473, 0.464, 13.364], [6.039, 1.135, 9.976], [4.542, 8.331, 12.81], [7.874, 2.548, 11.188], [1.509, 2.731, 11.599], [3.788, 9.513, 8.173], [1.086, 4.467, 8.082], [6.609, 2.054, 5.521], [2.963, 7.455, 6.203], [6.166, 6.309, 9.966], [4.731, 3.863, 5.896], [5.68, 3.768, 10.157], [4.998, 5.178, 9.695], [4.02, 1.155, 5.367], [2.27, 5.576, 11.377], [10.421, 6.561, 12.981], [2.258, 9.535, 12.644], [8.201, 5.135, 7.202], [9.337, 1.757, 5.773], [6.716, 5.608, 6.634], [10.458, 2.25, 11.855], [8.079, 3.522, 7.23], [2.84, 0.066, 7.405], [6.01, 0.874, 8.396], [3.454, 9.665, 9.815], [5.057, 2.26, 6.054], [9.622, 5.495, 6.432], [9.298, 1.927, 10.737], [6.281, 2.457, 10.882], [3.342, 8.028, 7.68], [1.396, 0.926, 5.326], [5.08, 5.308, 6.621], [10.199, 6.763, 11.383], [5.085, 7.585, 14.117], [7.493, 1.018, 7.717], [2.454, 1.64, 12.278], [1.395, 7.32, 16.621], [1.676, 6.366, 6.22], [3.634, 5.389, 10.54], [3.124, 8.322, 12.029], [9.806, 2.79, 9.468], [4.261, 6.503, 5.823], [9.109, 0.02, 14.568], [8.639, 2.249, 22.977], [0.707, 5.04, 6.569], [8.877, 9.218, 10.847], [0.707, 1.94, 7.598], [1.915, 4.198, 12.18], [5.08, 1.998, 7.666], [5.541, 2.161, 12.293], [9.035, 4.752, 26.136], [7.082, 0.481, 21.331], [1.549, 6.212, 21.529], [3.784, 2.165, 27.241], [7.284, 2.166, 27.243], [2.468, 9.693, 17.935], [5.533, 6.114, 27.616], [0.903, 8.152, 21.015], [2.17, 9.997, 24.072], [4.175, 7.884, 22.775], [8.844, 10.15, 24.022], [1.697, 5.347, 19.692], [0.28, 8.888, 25.86], [9.036, 3.31, 27.665], [3.783, 8.888, 25.856], [1.185, 1.781, 17.352], [5.533, 5.192, 23.975], [3.788, 6.166, 25.657], [3.89, 4.51, 22.178], [7.267, 8.431, 20.37], [7.278, 8.887, 25.858], [9.028, 10.0, 26.143], [7.282, 6.168, 25.657], [9.029, 0.866, 27.615], [2.052, 5.177, 24.028], [0.25, 9.832, 23.466], [5.531, 10.004, 26.146], [7.288, 3.638, 25.849], [2.033, 3.307, 27.659], [8.683, 10.125, 20.262], [0.496, 7.79, 23.181], [5.239, 5.814, 18.605], [5.208, 6.629, 20.584], [0.284, 6.168, 25.656], [5.536, 4.754, 26.134], [5.532, 0.869, 27.622], [0.28, 7.411, 27.246], [9.78, 1.302, 20.395], [3.782, 7.412, 27.245], [1.324, 4.794, 17.622], [9.028, 8.556, 27.67], [1.505, 3.281, 19.679], [5.192, 0.967, 20.103], [5.982, 2.484, 23.433], [7.415, 5.955, 23.549], [0.282, 2.165, 27.239], [2.031, 6.112, 27.612], [3.786, 3.636, 25.847], [2.032, 0.865, 27.612], [0.28, 0.917, 25.656], [10.438, 9.073, 19.322], [7.185, 0.746, 23.485], [7.278, 7.412, 27.247], [7.972, 4.223, 16.625], [0.32, 5.803, 23.3], [2.031, 9.999, 26.14], [10.479, 1.018, 15.78], [3.746, 6.092, 23.545], [5.546, 10.16, 23.832], [9.077, 5.028, 24.055], [0.276, 3.998, 22.088], [1.662, 7.326, 19.201], [3.79, 0.917, 25.658], [2.032, 8.555, 27.668], [3.698, 10.068, 22.795], [5.805, 1.348, 15.898], [7.279, 0.918, 25.659], [0.284, 3.637, 25.845], [5.529, 8.559, 27.674], [2.036, 4.751, 26.134], [9.032, 6.114, 27.614], [5.534, 3.312, 27.66], [4.256, 7.518, 18.072], [8.906, 6.237, 21.865], [9.094, 7.87, 14.771], [1.428, 0.681, 14.542], [8.684, 3.458, 20.576], [6.856, 4.775, 21.929], [7.146, 5.418, 19.294], [5.233, 5.066, 16.701], [2.15, 9.461, 21.548], [3.34, 3.367, 16.669], [4.523, 3.281, 14.36], [10.071, 2.912, 14.991], [8.494, 1.622, 16.522], [9.818, 9.34, 21.692], [6.976, 9.565, 16.041], [0.623, 1.236, 22.688], [3.603, 1.677, 18.886], [8.369, 5.276, 14.033], [4.832, 9.522, 20.889], [6.818, 7.736, 22.891], [2.399, 2.784, 18.17], [6.569, 0.078, 13.695], [5.448, 3.605, 22.158], [8.17, 10.192, 18.317], [2.354, 5.299, 15.253], [4.07, 4.614, 15.407], [7.184, 2.734, 14.269], [5.457, 8.506, 17.125], [8.552, 5.183, 20.377], [10.296, 5.633, 15.528], [1.079, 8.725, 17.845], [3.592, 4.821, 19.086], [3.978, 0.593, 14.002], [5.571, 1.514, 14.064], [10.039, 5.594, 19.502], [4.673, 6.023, 14.276], [4.164, 1.279, 21.806], [7.921, 9.236, 14.199], [5.59, 2.986, 20.515], [10.015, 2.374, 21.879], [5.839, 8.072, 21.375], [5.484, 10.001, 18.165], [0.025, 9.717, 16.745], [8.45, 3.722, 15.068], [7.131, 0.735, 17.252], [6.677, 7.313, 17.488], [6.483, 1.762, 18.553], [6.664, 7.78, 14.111]]}, "structure_after_r2SCAN": {"cell_angstrom": [10.5, 10.5, 33.0], "elements": "O O Si O O O O O O Si Si O Si Si Si O O O Si O O O Si O O O Si Si O O Si O O O Si O Si O O Si O O O O O Si O Si O Si Si O O Si Si Si O O O O O Si O O O O Si Si O O O O Hf O O Hf Hf O O Hf O O O Hf O O O O O O O O O Hf O O O Hf Hf O O Hf O Hf O O Hf O Hf O Hf O O O Hf O Hf Hf O O O O O Hf Hf O Hf Hf Hf Hf O O O O O O Hf O O O O Hf O O O O O O O O O O O O O O O O O O O O O O W O W O O W O W W O W O O W O O O W O W W O O W W O O O", "tags": "011110111000001011111011111000010110111000100010011000110110111011010101211221211111222112112222112221111222212121111222221121121111112211222222111111111111111111111111111111111111111111111111", "positions_angstrom": [[4.499, 5.243, 8.15], [1.86, 2.752, 9.978], [1.369, 5.97, 16.375], [3.425, 8.36, 10.437], [10.34, 8.376, 10.865], [5.368, 9.921, 7.98], [4.734, 8.411, 15.537], [9.221, 0.309, 10.414], [8.788, 6.252, 11.092], [0.792, 3.009, 8.801], [7.914, 2.068, 6.526], [8.447, 5.785, 8.659], [2.76, 0.124, 5.786], [0.438, 2.083, 6.016], [7.798, 6.681, 9.866], [2.792, 8.955, 5.372], [0.986, 6.004, 10.624], [7.966, 8.34, 9.832], [9.698, 6.64, 14.337], [2.674, 6.859, 12.369], [8.385, 9.231, 12.329], [0.823, 3.657, 5.631], [2.625, 0.501, 13.41], [6.041, 1.131, 9.973], [4.71, 8.333, 12.841], [7.909, 2.508, 11.176], [1.568, 2.721, 11.593], [3.788, 9.513, 8.173], [1.086, 4.467, 8.082], [6.609, 2.054, 5.521], [2.963, 7.455, 6.203], [6.218, 6.296, 9.975], [4.731, 3.863, 5.896], [5.758, 3.748, 10.102], [5.056, 5.158, 9.692], [4.02, 1.155, 5.367], [2.363, 5.586, 11.408], [10.535, 6.7, 12.964], [2.419, 9.548, 12.701], [8.201, 5.135, 7.202], [9.337, 1.757, 5.773], [6.716, 5.608, 6.634], [10.51, 2.258, 11.832], [8.079, 3.522, 7.23], [2.84, 0.066, 7.405], [6.01, 0.874, 8.396], [3.388, 9.672, 9.798], [5.057, 2.26, 6.054], [9.622, 5.495, 6.432], [9.341, 1.931, 10.727], [6.306, 2.445, 10.908], [3.342, 8.028, 7.68], [1.396, 0.926, 5.326], [5.08, 5.308, 6.621], [10.294, 6.818, 11.37], [5.292, 7.649, 14.174], [7.493, 1.018, 7.717], [2.509, 1.628, 12.262], [1.515, 7.538, 16.764], [1.676, 6.366, 6.22], [3.709, 5.36, 10.554], [3.281, 8.335, 12.093], [9.813, 2.825, 9.46], [4.261, 6.503, 5.823], [9.192, 0.213, 14.63], [8.705, 2.404, 23.07], [0.707, 5.04, 6.569], [8.964, 9.249, 10.797], [0.707, 1.94, 7.598], [1.971, 4.194, 12.171], [5.08, 1.998, 7.666], [5.589, 2.245, 12.32], [9.191, 4.99, 26.329], [7.26, 0.427, 21.612], [1.581, 6.302, 21.621], [3.939, 2.403, 27.435], [7.439, 2.404, 27.437], [2.57, 9.917, 18.106], [5.688, 6.352, 27.81], [0.955, 8.257, 21.155], [2.305, 10.186, 24.26], [4.293, 8.027, 22.943], [9.014, 10.327, 24.212], [1.876, 5.57, 19.741], [0.435, 9.126, 26.053], [9.192, 3.547, 27.859], [3.939, 9.125, 26.05], [1.187, 1.987, 17.391], [5.725, 5.381, 24.179], [3.943, 6.404, 25.851], [4.08, 4.697, 22.358], [7.452, 8.438, 20.449], [7.433, 9.124, 26.052], [9.184, 10.238, 26.336], [7.437, 6.405, 25.851], [9.184, 1.104, 27.809], [2.228, 5.382, 24.215], [0.405, 9.925, 23.6], [5.687, 10.242, 26.339], [7.443, 3.875, 26.043], [2.188, 3.545, 27.853], [8.793, 10.245, 20.393], [0.62, 7.895, 23.361], [5.398, 6.015, 18.674], [5.328, 6.792, 20.719], [0.439, 6.406, 25.85], [5.692, 4.992, 26.328], [5.688, 1.107, 27.816], [0.436, 7.649, 27.439], [9.839, 1.438, 20.528], [3.937, 7.65, 27.439], [1.444, 5.026, 17.684], [9.183, 8.793, 27.864], [1.529, 3.538, 19.738], [5.093, 1.077, 20.095], [6.055, 2.601, 23.536], [7.574, 6.171, 23.715], [0.437, 2.402, 27.433], [2.187, 6.35, 27.806], [3.941, 3.874, 26.041], [2.187, 1.103, 27.806], [0.435, 1.155, 25.85], [10.536, 9.205, 19.468], [7.317, 0.846, 23.629], [7.434, 7.649, 27.44], [8.137, 4.322, 16.671], [0.486, 5.916, 23.44], [2.187, 10.237, 26.334], [10.577, 1.145, 15.774], [3.934, 6.261, 23.736], [5.643, 10.34, 24.044], [9.224, 5.249, 24.25], [0.43, 4.07, 22.385], [1.837, 7.554, 19.359], [3.945, 1.155, 25.852], [2.187, 8.792, 27.862], [3.809, 10.158, 22.945], [6.039, 1.511, 16.029], [7.434, 1.155, 25.853], [0.439, 3.875, 26.039], [5.684, 8.796, 27.868], [2.191, 4.989, 26.328], [9.188, 6.352, 27.808], [5.69, 3.549, 27.854], [4.36, 7.631, 18.075], [9.068, 6.408, 22.011], [9.287, 8.109, 14.778], [1.544, 0.728, 14.568], [8.972, 3.717, 20.681], [7.048, 4.939, 22.103], [7.269, 5.567, 19.444], [5.433, 5.125, 16.848], [2.168, 9.557, 21.795], [3.396, 3.52, 16.805], [4.633, 3.332, 14.558], [10.14, 3.024, 15.006], [8.702, 1.681, 16.8], [9.895, 9.433, 21.855], [7.061, 9.68, 16.219], [0.686, 1.337, 22.824], [3.583, 1.849, 19.003], [8.509, 5.526, 14.087], [4.949, 9.621, 20.963], [6.93, 7.913, 23.032], [2.398, 2.973, 18.214], [6.698, 0.191, 13.794], [5.638, 3.79, 22.294], [8.189, 10.218, 18.492], [2.575, 5.583, 15.348], [4.251, 4.786, 15.54], [7.32, 2.928, 14.313], [5.615, 8.673, 17.173], [8.725, 5.429, 20.468], [10.501, 5.846, 15.522], [1.192, 8.933, 17.986], [3.742, 5.051, 19.223], [4.111, 0.653, 14.024], [5.643, 1.742, 14.186], [10.15, 5.939, 19.562], [4.966, 6.075, 14.3], [4.148, 1.283, 21.854], [8.001, 9.452, 14.13], [5.687, 3.024, 20.722], [10.12, 2.505, 22.016], [6.019, 8.234, 21.454], [5.474, 10.126, 18.272], [0.148, 9.916, 16.894], [8.576, 3.945, 15.069], [7.257, 0.856, 17.386], [6.795, 7.46, 17.666], [6.586, 1.819, 18.76], [6.865, 7.903, 14.173]]}, "notes_on_the_results": {"note": "This is one small cell. Its step scatters from cell to cell by 0.6 to 1.2 V, depending on the layer, so only the mean of many is a prediction. A state's shares are as the DFT code divides it among the atoms, and another division would give other shares. In 25 of the 108 cells in the mean, cutting 3 bonds or fewer would part the two films. The other 83 have a mean shift of −0.36 ± 0.10 V."}, "run_times": ["melt and quench of 2 cells with the learned potential PET-MAD, 64 runs (192 atoms): 2,823 to 6,207 s each on 4 vCPUs (AMD EPYC, Intel Xeon).", "r²SCAN relaxation, 128 runs (192 atoms): 179 to 1,510 s each on 16 vCPUs (AMD EPYC, Intel Xeon).", "HSE06 single point, 4 runs (192 atoms): 663 to 1,367 s each on 16 vCPUs (AMD EPYC, Intel Xeon)."]}